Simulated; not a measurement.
{"formula": "Ir3Si5", "space_group": "P2_1/c", "property": "point defect", "of": {"defect": "Al on Si's site", "site": ["Si", "4e", 0.1387, 0.1133, 0.8912]}, "method": {"name": "r²SCAN supercell at one k-point, searched from several starting structures in PBEsol, corrected for its size, and set against HSE06's band edges", "program": "VASP 6.6.1, with our DFT code for the band edges and the permittivity, and pydefect 0.10.1 for the correction", "known_error": "Twenty-four acceptors' levels were 0.26 eV from measured ones on average, and mostly too deep; formation energies were 0.5 eV off for Schottky and Frenkel pairs, nearly all in halides, and a like calculation of neutral oxygen vacancies was 0.8 eV off."}, "notes": ["This method can miss carriers that trap themselves on low-spin Co in its oxides, so it may miss one on Ir here, and a shallow level may in truth be deep.", "Only the nearest neighbours are listed, so longer bonds may be left out.", "The remaining notes are on the crystal's structure and ground state.", "In an intermetallic compound, boride, carbide or silicide of a transition metal, the gap in r²SCAN can be too wide as well as too narrow."], "values": {"host_band_gap_eV": 1.5, "stable_charges": [0, -1], "transition_levels": [{"charges": "0/-1", "above_valence_band_eV": 0.01, "below_conduction_band_eV": 1.49, "kind": "shallow acceptor"}], "formation_energy_with_fermi_level_at_valence_band_top_eV": {"0": 0.55, "-1": 0.57}, "formation_energy_with_fermi_level_in_mid_gap_eV": -0.18, "growth_for_these_energies": {"favours_the_defect": "most", "chemical_potentials_from_elements_at_0_K_eV": {"Al": -0.57, "Si": -0.16}, "in_equilibrium_with": ["solid IrAl from the Materials Project", "solid IrAl₂ (structure by analogy)"]}}, "structure": {"cell": {"a": 6.427, "b": 14.223, "c": 11.563, "beta": 116.51}, "sites": [["Ir", "4e", 0.0491, 0.2475, 0.2557], ["Ir", "4e", 0.0801, 0.5432, 0.2725], ["Ir", "4e", 0.2332, 0.6642, 0.9941], ["Ir", "4e", 0.236, 0.6662, 0.6329], ["Ir", "4e", 0.4283, 0.0983, 0.1111], ["Ir", "4e", 0.4324, 0.0933, 0.6033], ["Si", "4e", 0.0482, 0.1495, 0.0912], ["Si", "4e", 0.0732, 0.1573, 0.4316], ["Si", "4e", 0.1339, 0.1094, 0.6716], ["Si", "4e", 0.1387, 0.1133, 0.8912], ["Si", "4e", 0.2569, 0.5105, 0.924], ["Si", "4e", 0.2587, 0.5123, 0.7052], ["Si", "4e", 0.328, 0.5566, 0.165], ["Si", "4e", 0.3507, 0.5627, 0.5086], ["Si", "4e", 0.3827, 0.7482, 0.8562], ["Si", "4e", 0.4473, 0.2197, 0.3066]], "relaxed_in": "r²SCAN", "starting_structure": "a calculated one from the Materials Project"}, "ground_state": {"method": "r²SCAN", "program": "our DFT code", "energy_above_hull_meV_per_atom": 0, "magnetic_order": "none"}, "notes_on_the_results": {"notes": ["Charges from +1 to −1 were calculated, in a supercell of 128 atoms whose images lie 11.6 Å apart. There, at one mean-value k-point, away from Γ, VASP relaxed eight defect structures with PBEsol, and then, with r²SCAN, the best at each charge that the defect held. A relaxation stops, often at its first step in the second functional, once it is predicted to gain under 4 meV more in the first or 8 meV in the second, and that gain is counted. One that runs out of steps may have up to 50 meV left. The size correction (after Kumagai and Oba) uses a static permittivity of 29 to 33 by axis. Of three sites it is on the one that is lowest at a charge of −1, by 0.07 and 0.12 eV in PBEsol. Its other charges were started only there, and on another site its levels may differ. Of the ten sites that Si has, only three were calculated.", "Aligned by the mean electrostatic potential, HSE06's valence-band top lies 0.29 eV below r²SCAN's, and its conduction-band bottom 0.11 eV above r²SCAN's, whose gap is 1.10 eV with the supercell's settings. These values leave out spin–orbit coupling, which narrows the ground state's gap by 0.06 eV. Unless it is said below, a deep level stays put while those edges move, so its depth changes by that edge's shift.", "The level (0/−1) is shallow: no deeper state of its hole was found by a search that began in PBEsol, and a hydrogen-like model with a calculated band mass of 0.96 free-electron masses binds it by roughly 0.013 eV.", "At a charge of −1, it has 4 Ir at 2.44 to 2.63 Å and 5 Si at 2.53 to 2.97 Å, where Si had 4 Ir at 2.40 to 2.55 Å and 5 Si at 2.53 to 3.04 Å.", "With the Fermi level less than 0.93 eV below the conduction-band bottom its energy is below zero, so it would form until it had pushed the Fermi level back."]}, "run_times": {"this_property": ["Our DFT code, r²SCAN single point (64 atoms, 12 k-points): 14 s on 16 vCPUs (AMD EPYC).", "Our DFT code, HSE06 single point with band energies (64 atoms, 6 k-points, bands at 3 k-points): 5.0 min on 32 vCPUs (AMD EPYC).", "Our DFT code, r²SCAN single point with band energies (64 atoms, 24 k-points, bands at 4 k-points): 25 s on 16 vCPUs (AMD EPYC).", "Our DFT code, r²SCAN DFPT Γ-point phonons, permittivity and Born charges with their ground state (64 atoms, 36 k-points, further k-points of its own for the field's response): 37 min on 16 vCPUs (AMD EPYC).", "pydefect, finite-size charge corrections, 7 runs: 2 to 3 s each on 4 vCPUs, summing to 16 s.", "Its runs, timed or not, include those on the perfect crystal, and any on an element, but not those behind its hull of competing phases."]}}